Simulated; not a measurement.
{"formula": "TaH", "space_group": "Cccm", "property": "Seebeck coefficient against doping and temperature", "of": {"carriers": "electrons"}, "method": {"name": "Boltzmann equation at a constant relaxation time, on r²SCAN's bands with spin–orbit coupling", "program": "The DFT code and BoltzTraP2 26.3.1", "known_error": "In our tests on six undoped semimetals at 300 K, it had the wrong sign in four, and missed the measured coefficients by 9 to 177 μV/K. In later tests with the DFT code on ScAs and WSi₂, whose bands overlap by over 1 eV, it had the right signs, and missed their small coefficients by up to 7 μV/K. Our only test on a doped crystal whose bands overlap by over 0.1 eV in r²SCAN was Cu₃SbSe₄, which is really a semiconductor, and there it missed measured coefficients by up to 340 μV/K."}, "notes": ["Each mass is that of one parabolic band with as many electrons and the same conductivity or Seebeck coefficient. Those are of the electrons alone, and count the undoped crystal's own among them.", "The values without an axis are for grains of all orientations side by side.", "While one sign of carrier conducts, the coefficient depends on how the relaxation time changes with energy, and not on its length. The second set of values has scattering in proportion to the density of states, which in doped crystals missed measurements by more, nearly always falling short, and sometimes had the wrong sign. Among undoped semimetals it had the measured sign in CoSi, NbP, NbAs, TaAs and ScAs, but on r²SCAN's bands not in Fe₂VAl.", "Doping only moves the Fermi level in the static crystal's bands, which is crude at 10²¹ per cm³. Phonon drag and polarons are left out, and whether the crystal can be so doped or so heated isn't calculated."], "caution": "Some of these results are doubtful; see the notes after them.", "structure": {"cell": {"a": 3.509, "b": 4.793, "c": 4.851}, "sites": [["Ta", "4e", 0.25, 0.25, 0], ["H", "4a", 0, 0, 0.25]], "relaxed_in": "r²SCAN", "starting_structure": "a calculated one from the Materials Cloud three-dimensional crystals database, as copied in the data set Massive Atomic Diversity"}, "values": {"seebeck_coefficient_microvolt_per_K": null}, "ground_state": {"method": "r²SCAN", "program": "dft", "energy_above_hull_meV_per_atom": 0, "magnetic_order": "none"}, "notes_on_the_results": {"notes": ["The interpolation misses further points by about 24 meV, which is more than our check allows. So the figures are only a guide, and aren't counted as this crystal's values.", "The undoped crystal's own electrons and holes change the coefficient by 10 μV/K or more up to 10²¹ per cm³ at 300 K, up to 10²¹ at 600 K and up to 10²¹ at 900 K, and the second set's often at heavier doping and lower temperature too. Those values hang on the overlap, and on giving electrons and holes the same relaxation time. r²SCAN can close a real gap.", "The bands have an overlap of 3.79 eV, against an overlap of 3.70 eV without spin–orbit coupling. A narrow gap or an overlap can change much with the method, and these results with it.", "Within 0.3 eV of their bottom, the conduction bands have minima at a point near k = (0.17, 0.48, 0.5) (4 valleys). Here k is in the reciprocal axes of the conventional cell. Valleys with a barrier of under 15 meV between them count as one.", "BoltzTraP2 interpolated the bands from 706 k-points that symmetry leaves distinct, and misses further points in and around the overlap by about 24 meV.", "If the real crystal has a gap, even HSE06 may leave it too narrow or closed, since the structure was relaxed without one, which can move the bonds that set it.", "The undoped values hang on the overlap, and the coefficient above all on the assumption that electrons and holes have the same relaxation time.", "The highest power factor is sought among the dopings of 10¹⁷ to 10²¹ per cm³ that give the coefficient the carriers' own sign, and leave the Fermi level within 0.5 eV of the overlap. At 600 and 900 K it is still rising at one of those limits. At 300, 600 and 900 K its coefficient is under 100 μV/K in size, so the carriers' own conduction of heat would leave a poor thermoelectric."]}, "run_times": {"this_property": ["r²SCAN+SOC single point with band energies, 3 runs (4 atoms, 1,152 k-points): from 7 s (bands at 180 k-points) to 9 s (bands at 294 k-points) on 16 vCPUs (AMD EPYC), summing to 24 s.", "BoltzTraP2, band interpolation and Boltzmann transport (4 atoms, 9 bands, 706 irreducible k-points): 22 s on 4 vCPUs (AMD EPYC).", "BoltzTraP2, band interpolation and search for valleys (4 atoms, 9 bands, 706 irreducible k-points): 12 s on 4 vCPUs (AMD EPYC).", "Together these used 8.7 vCPU-minutes."]}}